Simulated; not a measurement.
{"formula": "Mg2Cd3Se5", "space_group": "I-4m2", "property": "point defect", "of": {"defect": "Se vacancy", "site": ["Se", "2c", 0, 0.5, 0.25]}, "method": {"name": "HSE06 supercell at one k-point, with the atoms held where r²SCAN+rVV10 left them after a search in PBEsol, and corrected for its size", "program": "VASP 6.6.1, with our DFT code for the band gap and the permittivities, and pydefect 0.10.1 for the correction", "known_error": "Seven anion vacancies' levels were 0.5 eV from measured ones on average."}, "notes": ["Charges from +2 to −2 were calculated, in a supercell of 50 atoms whose images lie 9.6 Å apart. There, at one mean-value k-point, away from Γ, VASP relaxed 15 defect structures with PBEsol, and then, with r²SCAN+rVV10, the best at each charge that the defect held. A relaxation stops, often at its first step in the second functional, once it is predicted to gain under 4 meV more in the first or 8 meV in the second, and that gain is counted. One that runs out of steps may have up to 50 meV left. The size correction (after Kumagai and Oba) uses a static permittivity of 8.2 to 8.4 by axis. Of three sites it is on the one that is lowest at a charge of +2, by 0.26 and 0.32 eV in PBEsol. Its other charges were started only there, and on another site its levels may differ.", "VASP then ran HSE06 on six of the defect's structures and on the perfect cell, with the atoms held. Those are the states that were stable in r²SCAN or might become so, and the hybrid hasn't tested any other charge. The valence-band top is the perfect cell's highest level, moved by r²SCAN's step from its k-point to the true top, and the gap of 2.3 eV is HSE06's by our DFT code.", "The remaining notes are on the crystal's structure and ground state.", "The gap in r²SCAN+rVV10 is typically 20 to 30% too narrow, by our tests."], "structure": {"cell": {"a": 4.272, "c": 30.034}, "sites": [["Mg", "4e", 0, 0, 0.4008], ["Cd", "2a", 0, 0, 0], ["Cd", "4e", 0, 0, 0.1984], ["Se", "2c", 0, 0.5, 0.25], ["Se", "4f", 0, 0.5, 0.0518], ["Se", "4f", 0, 0.5, 0.6466]], "relaxed_in": "r²SCAN+rVV10", "starting_structure": "a calculated one, made by putting other elements into a structure from the Materials Project or the Crystallography Open Database and relaxing it with the learned potential PET-OMat"}, "values": {"host_band_gap_eV": 2.25, "stable_charges": [2, 0], "transition_levels": [{"charges": "+2/0", "above_valence_band_eV": 1.31, "below_conduction_band_eV": 0.95}]}, "ground_state": {"method": "r²SCAN+rVV10", "program": "our DFT code", "energy_above_hull_meV_per_atom": 12, "magnetic_order": "none"}, "notes_on_the_results": {"notes": ["As the Fermi level rises through the gap, the defect's charge goes from +2 to 0. (+2/0) lies 1.31 eV above the valence-band top and 0.95 eV below the conduction-band bottom. It takes more than one electron at once (negative U), and there the charge +1 lies 0.47 eV higher. No negative state was found to be stable in the gap (though the crossing (0/−1) lies only 0.39 eV inside the conduction band).", "Counting from the valence-band top, the study from r²SCAN+rVV10's energies, in the same gap, has (+2/0) at 1.05 eV.", "At a charge of +2, its 4 nearest Cd (at first 2.64 Å away) move about 0.65 Å outwards. At a charge of 0, its 4 nearest Cd (at first 2.64 Å away) move by up to 0.5 Å outwards and 0.7 Å inwards."]}, "run_times": {"this_property": ["Our DFT code, r²SCAN single point, 2 runs (10 atoms): 13 s (49 k-points) and 19 s (144 k-points) on 4 vCPUs (AMD EPYC).", "Our DFT code, r²SCAN single point with band energies, 2 runs (10 atoms, 49 k-points): 12 s (bands at 3 k-points) and 20 s (bands at 33 k-points) on 4 vCPUs (AMD EPYC).", "Our DFT code, HSE06 single point (10 atoms, 49 k-points): 53 s on 16 vCPUs (AMD EPYC).", "Our DFT code, r²SCAN single point with band energies (10 atoms, 81 k-points, bands at 4 k-points): 10 s on 4 vCPUs (Intel Xeon 6975P-C).", "Our DFT code, r²SCAN DFPT Γ-point phonons, permittivity and Born charges with their ground state (10 atoms, 81 k-points, further k-points of its own for the field's response): 3.2 min on 4 vCPUs (Intel Xeon 6975P-C).", "pydefect, finite-size charge corrections, 24 runs: 2 to 4 s each on 4 vCPUs, summing to 67 s.", "Its runs, timed or not, include those on the perfect crystal, and the semilocal search for the defect's structures."]}}